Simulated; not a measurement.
{"formula": "Li3P", "space_group": "P6_3/mmc", "property": "point defect", "of": {"defect": "interstitial Li"}, "method": {"name": "DD-RSH-CAM supercell at one k-point, with the atoms held where r²SCAN left them after a search in PBEsol, and corrected for its size", "program": "VASP 6.6.1, with our DFT code for the band gap and the permittivities, and pydefect 0.10.1 for the correction"}, "notes": ["Charges from +1 to −1 were calculated, in a supercell of 64 atoms whose images lie 10.5 Å apart. There, at one mean-value k-point, away from Γ, VASP relaxed nine defect structures with PBEsol, and then, with r²SCAN, the best at each charge that the defect held. A relaxation stops, often at its first step in the second functional, once it is predicted to gain under 4 meV more in the first or 8 meV in the second, and that gain is counted. One that runs out of steps may have up to 50 meV left. The size correction (after Kumagai and Oba) uses a static permittivity of 10.9 to 11.0 by axis.", "Only its likeliest places were calculated, so a lower one may have been missed. Only the nearest neighbours are listed, so longer bonds may be left out.", "A shallow level's depth isn't the hybrid's own, since the model takes its mass and permittivity from the study in r²SCAN."], "caution": "Some of these results are doubtful; see the notes after them.", "structure": {"cell": {"a": 4.229, "c": 7.557}, "sites": [["Li", "2b", 0, 0, 0.25], ["Li", "4f", "1/3", "2/3", 0.5843], ["P", "2c", "1/3", "2/3", 0.25]], "relaxed_in": "r²SCAN", "starting_structure": "a measured one from the Crystallography Open Database"}, "values": {"host_band_gap_eV": 1.68, "stable_charges": [1, 0], "transition_levels": [{"charges": "+1/0", "above_valence_band_eV": 1.65, "below_conduction_band_eV": 0.04, "kind": "shallow donor"}]}, "ground_state": {"method": "r²SCAN", "program": "our DFT code", "energy_above_hull_meV_per_atom": 0, "magnetic_order": "none"}, "notes_on_the_results": {"notes": ["VASP then ran DD-RSH-CAM on two of the defect's structures and on the perfect cell, with the atoms held. Those are the states that were stable in r²SCAN or might become so, and the hybrid hasn't tested any other charge. The valence-band top is the perfect cell's highest level, moved by r²SCAN's step from its k-point to the true top, and the gap of 1.7 eV is DD-RSH-CAM's by our DFT code. DD-RSH-CAM's share of exact exchange falls from 100% at short range to 16% at long range, which is the inverse of the crystal's electronic permittivity, and is half way between at 0.4 Å.", "As the Fermi level rises through the gap, the defect's charge goes from +1 to 0. (+1/0) is shallow: no deeper state of its electron was found, and a hydrogen-like model with a calculated band mass of 0.32 free-electron masses binds it by roughly 0.036 eV. No negative state was found to be stable in the gap.", "Counting from the valence-band top, the study from r²SCAN's energies, in HSE06's gap of 1.3 eV, has (+1/0) shallow, about 0.036 eV from the conduction-band bottom by a hydrogen-like model.", "At a charge of +1, it has 8 Li at 2.35 to 2.82 Å and 3 P at 2.64 to 2.66 Å, and one Li atom has moved 1.1 Å away from it.", "In DD-RSH-CAM some of the charge is in a band at a charge of 0, so that state is left out.", "These further numbers aren't settled. A state at a charge of 0 isn't counted, since some of the charge is in a band. If it is counted, then by DD-RSH-CAM's own states, at +1 and 0, (+1/0) lies 0.14 eV inside the conduction band. The energy of so spread an electron depends on the cell. At its one k-point, the perfect crystal's lowest empty level lies 0.66 eV above the conduction-band bottom, and the electron gains up to 0.31 eV by exchange with itself.", "The remaining notes are on the crystal's structure and ground state.", "Learned potentials relaxed some other structures of this formula and put them higher, and DFT didn't calculate them, so one may still be lower.", "At its size, the gap in r²SCAN is typically 20 to 40% too narrow, by our tests, and can be under half the real one."], "on_the_method": {"known_error": "This sort of defect wasn't checked systematically, but donors' levels deeper than 0.1 eV were 0.4 eV from measured ones on average, and anion vacancies' 0.2 eV."}}, "run_times": {"this_property": ["Our DFT code, r²SCAN DFPT permittivity and Born charges with their ground state (8 atoms, 196 k-points, further k-points of its own for the field's response): 16 s on 4 vCPUs (AMD EPYC).", "Our DFT code, RPA@r²SCAN dielectric matrix at one q-point with its ground state (8 atoms, 4 k-points, 1,050 empty bands, 150 eV screening cutoff): 7 s on 16 vCPUs (Intel Xeon).", "Our DFT code, DD-RSH-CAM single point (8 atoms, 196 k-points): 19 s on 16 vCPUs (Intel Xeon).", "Our DFT code, DD-RSH-CAM's screened stand-in single point with band energies (8 atoms, 196 k-points, bands at 2 k-points): 14 s on 16 vCPUs (AMD EPYC).", "Our DFT code, r²SCAN single point (8 atoms, 108 k-points): 4 s on 4 vCPUs (Intel Xeon).", "Our DFT code, HSE06 single point with band energies (8 atoms, 196 k-points, bands at 2 k-points): 25 s on 16 vCPUs (Intel Xeon).", "Our DFT code, r²SCAN single point with band energies (8 atoms, 196 k-points, bands at 4 k-points): 6 s on 4 vCPUs (Intel Xeon).", "Our DFT code, r²SCAN DFPT Γ-point phonons, permittivity and Born charges with their ground state (8 atoms, 196 k-points, further k-points of its own for the field's response): 17 s on 16 vCPUs (Intel Xeon).", "pydefect, finite-size charge corrections, 9 runs: 2 to 3 s each on 4 vCPUs, summing to 22 s.", "Its runs, timed or not, include those on the perfect crystal, and the semilocal search for the defect's structures."]}}